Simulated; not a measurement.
{"formula": "K2RaIrO4", "space_group": "I-4m2", "property": "electric field gradients and quadrupole couplings", "method": {"name": "r²SCAN", "program": "dft", "known_error": "These runs use the DFT code's usual PAW data, as the ground state did."}, "notes": ["The gradients are for atoms at rest. Vzz is the tensor's principal value of largest size. A coupling is the size of eQVzz/h, for the isotope's tabulated quadrupole moment Q (Stone, IAEA, INDC(NDS)-0833, 2021). A site's number counts its element's sites in the structure's order.", "Spin–orbit coupling is left out, which can move the gradients at and beside Ir. In our tests it moved some heavy elements' by next to nothing, and Bi's in Bi₂Se₃ by over half.", "We haven't compared a gradient at Ra with measurement, so the known error doesn't cover it.", "The gradients are those of the magnetic state, whose order, uneven filling of the orbitals or slight distortion can give a site a gradient or an asymmetry that the structure's symmetry forbids. Where it makes a site's atoms differ, the largest is given. An NQR line leaves out the hyperfine field of that order, which would split it.", "The gradient at Ir depends on how its open d shell is filled, which spin–orbit coupling, left out here, can change. In our tests on four salts of Fe with nearly degenerate d orbitals, the splittings were mostly 1.6 to 3 times too large.", "The remaining notes are on the crystal's structure and ground state.", "Nearly all the compounds of Ra from which the hull is built are copies of like elements' compounds, so a missing competing phase is likelier than usual.", "With spin–orbit coupling a gap in r²SCAN is usually too narrow, so it needn't be nearer the real one than the gap without.", "The magnetic orders were compared without spin–orbit coupling, which is strong on Ir, and can change which is lowest.", "r²SCAN can choose the wrong magnetic order, or give one to a crystal that really has none."], "caution": "The crystal's structure or ground state is in some doubt; see the notes after the results.", "values": {"sites": {"K1": {"Vzz_1e21_V_per_m2": 0.39, "asymmetry": 0.0, "isotope": "39K", "quadrupole_coupling_size_MHz": 0.566, "highest_NQR_line_MHz": 0.283}, "K2": {"Vzz_1e21_V_per_m2": 5.1, "asymmetry": 0.0, "isotope": "39K", "quadrupole_coupling_size_MHz": 7.44, "highest_NQR_line_MHz": 3.72}, "Ra": {"Vzz_1e21_V_per_m2": -6.78, "asymmetry": 0.0}, "Ir": {"Vzz_1e21_V_per_m2": 55.8, "asymmetry": 0.0, "Vzz_axis": "along c", "isotope": "191Ir", "quadrupole_coupling_size_MHz": 1101, "highest_NQR_line_MHz": 550}, "O": {"Vzz_1e21_V_per_m2": -6.3, "asymmetry": 0.07, "isotope": "17O", "quadrupole_coupling_size_MHz": 3.9, "highest_NQR_line_MHz": 1.17}}}, "structure": {"cell": {"a": 6.361, "c": 7.219}, "sites": [["K", "2a", 0, 0, 0], ["K", "2c", 0, 0.5, 0.25], ["Ra", "2b", 0, 0, 0.5], ["Ir", "2d", 0, 0.5, 0.75], ["O", "8h", 0.288, 0.788, 0.25]], "relaxed_in": "r²SCAN", "starting_structure": "a guess, made by putting other elements into another crystal's structure, with its cell estimated from like compounds, by learned potentials and a fit to DFT's volumes"}, "ground_state": {"method": "r²SCAN", "program": "dft", "energy_above_hull_meV_per_atom": 0, "magnetic_order": "antiferromagnetic"}, "notes_on_the_results": {"notes": ["By Löwdin's projections in the DFT code, Ir's d orbitals hold 6.97 electrons, and dxy + dx²−y² − (dxz + dyz)/2 − dz² is −0.74, with z along the axis of Vzz. These counts move charge from anions to cations, so they compare only between sites with like neighbours, and to about 0.03 electron. A positive imbalance makes Vzz more positive, but uneven p orbitals, which aren't counted, often outweigh it.", "The gradient at Ir is less sure than the known error says.", "The remaining notes are on the crystal's structure and ground state.", "Without a U, the gap in r²SCAN of a compound with moments on an open d shell can be several times too narrow."]}, "run_times": {"this_property": ["r²SCAN single point with electric field gradients (16 atoms, 144 k-points, spin-polarised): 1.8 min on 4 vCPUs (Intel Xeon).", "r²SCAN single point (16 atoms, 144 k-points, spin-polarised): 1.8 min on 4 vCPUs (Intel Xeon).", "Together these used 14 vCPU-minutes."]}}